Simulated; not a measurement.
{"formula": "BaGaAlSe4", "space_group": "P4/nbm", "property": "effective masses", "method": {"name": "r²SCAN+rVV10 without spin–orbit coupling or phonons, as the bare bands' conductivity masses, averaged over each edge's carriers at 300 K", "program": "The DFT code and BoltzTraP2 26.3.1", "known_error": "In our tests against HSE06 with spin–orbit coupling, r²SCAN's mean masses were 8% off for the electrons of 12 semiconductors and 13% off for the holes of nine, which were mostly too light."}, "notes": ["A carrier's mass is the harmonic mean over directions.", "The distance to the next band is the least at one k-point, among the states within 0.1 eV of the edge.", "Spin–orbit coupling splits a degenerate valence top, and can make the holes' density-of-states mass lighter.", "The remaining notes are on the crystal's structure and ground state.", "The gap in r²SCAN+rVV10 is typically 20 to 30% too narrow, by our tests."], "values": {"electron_mass_mₑ": 0.34, "electron_masses_by_direction_mₑ": {"in the ab plane": 0.43, "along c": 0.24}, "electron_density_of_states_mass_mₑ": 0.35, "effective_density_of_conduction_states_at_300_K_per_cm3": 5.1e+18, "conduction_bottom_at": "Z", "distance_to_the_next_conduction_band_eV": 1.75, "hole_mass_mₑ": 1.1, "hole_masses_by_direction_mₑ": {"in the ab plane": 0.99, "along c": 1.2}, "hole_density_of_states_mass_mₑ": 2.9, "effective_density_of_valence_states_at_300_K_per_cm3": 1.3e+20, "valence_top_at": "Γ", "distance_to_the_next_valence_band_eV": 0.0}, "structure": {"origin_choice": 2, "cell": {"a": 8.032, "c": 6.203}, "sites": [["Ba", "2a", 0.25, 0.25, 0], ["Ga", "2d", 0.75, 0.25, 0.5], ["Al", "2c", 0.75, 0.25, 0], ["Se", "8m", 0.0876, 0.9124, 0.2482]], "relaxed_in": "r²SCAN+rVV10", "starting_structure": "a calculated one, made by putting other elements into a structure from the Materials Project or the Crystallography Open Database and relaxing it with the learned potential PET-OMat"}, "ground_state": {"method": "r²SCAN+rVV10", "program": "dft", "energy_above_hull_meV_per_atom": 6, "magnetic_order": "none"}, "notes_on_the_results": {"notes": ["Two bands meet at the valence top."]}, "run_times": {"this_property": ["r²SCAN+rVV10 single point with band energies (14 atoms, 24 k-points, bands at 24 k-points): 19 s on 4 vCPUs (AMD EPYC).", "r²SCAN+rVV10 single point with band energies, 5 runs (14 atoms, 24 k-points): from 17 s (bands at 238 k-points) to 30 s (bands at 320 k-points) on 16 vCPUs (AMD EPYC), summing to 1.9 min.", "BoltzTraP2, band interpolation and Boltzmann transport (14 atoms, 6 bands, 567 irreducible k-points): 26 s on 4 vCPUs (AMD EPYC).", "Together these used 34 vCPU-minutes."]}}